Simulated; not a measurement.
{"property": "capture of carriers at a defect's level", "host": "β-Si₃N₄", "formula": "Si3N4", "space_group": "P6_3/m", "defect": "Hf on a site of Si next to O on a site of N", "symbol": "Hf_Si–O_N", "level": "(0/-1)", "lies_on": "site 1 of N's 2 kinds (3 Si at a mean 1.73 Å in the crystal)", "method": "Every value is calculated by DFT, and not measured, in our plane-wave PAW DFT code. Each is under its method's name: the screened hybrid HSE06; DD-r²SCAN, which is r²SCAN with a share of 1/ε∞ = 0.248 of unscreened exact exchange; the middle-range hybrid HISS; or plain r²SCAN, whose gap is too narrow. The cell has 168 sites, on r²SCAN's lattice, with one mean-value k-point and smooth cutoffs centred on 510 eV (HSE06 and HISS) and 540 eV (DD-r²SCAN and r²SCAN). Each charge's start came from a search of many sites, shapes and spins in r²SCAN and HSE06, on an earlier build. HSE06 relaxed those starts. To find two states that a downhill path joins, one charge's structure is then given the other charge and relaxed. Each method relaxed both states at those spins, and followed each along the line through the minima, with closed shells kept unpolarised. Lower electronic states were searched for at both minima's structures, and not at the other points. The points take a looser SCF tolerance than the default, which moved a test's energy by under 0.2 meV. Where the carrier leaves its orbital on the defect, the difference of the two curves is extended as a straight line. Levels have Kumagai and Oba's correction (Phys. Rev. B 89, 195205), and count from that method's own band edges. The ions beyond the cell are added, as a second vibration that a point charge displaces, to the relaxation energies, Huang–Rhys factors, light, barriers and cross-sections. Cross-sections follow Alkauskas, Yan and Van de Walle (Phys. Rev. B 90, 075202), on each method's anharmonic curves. All take HSE06's electron–phonon coupling with the bands within 26 meV of the edge, uncorrected for the cell's charge, and a point charge's Sommerfeld factor at HSE06's harmonic mean mass. That analysis is by our own code. There is no spin–orbit coupling, dispersion term, vibrational entropy or narrowing of the gap by vibrations.", "lab_check": {"result": "This kind missed most of the marks that were set before it was compared with measurements. Only its levels passed. The figures are HSE06's, mostly for Si, Ge and GaN, and no gate oxide or silicon nitride was checked.", "levels": "Passed in HSE06 and DD-r²SCAN, and missed in the other two. 55 of 57 were found, and missed by 0.13 eV on average (10% of the gap), and by up to 0.67. DD-r²SCAN's missed by 0.13, HISS's by 0.18 and r²SCAN's by 0.28. Differences within a host missed by 0.14 eV, which is 90% of their mean size, though those over 0.2 eV had the right sign in 93% of pairs. The only three in oxides (Ga₂O₃ and ZnO) were all about 0.4 eV too shallow (34 to 71% of their depth). HSE06's gaps of GaN and AlN are 8% too narrow, and the other hybrids' 5 to 16% too wide. Oxides' gaps may be further off.", "relaxation_energies": "Missed. 20 were too large by 0.17 eV on average (53% of the measured mean), as an offset and not a factor, and the other hybrids' were larger still. In GaN about 0.07 eV of that comes from how the measured ones are defined. Changes within a host were good to 28%, and those over 0.1 eV had the right sign in 96% of pairs. Ten phonon energies were 37% too low, largely as they leave out the ions beyond the cell.", "light": "Missed. All 16 energies were too low, by 0.45 eV on average (17%; DD-r²SCAN's missed by 12% and HISS's by 11%) and by up to 1.3 in ZnO, though changes over 0.2 eV within a host all had the right sign. Ten widths in GaN were within 11% on average, but their order was unreliable.", "cross_sections": "Missed badly. 30 of 44 got a value. The 16 that release under three times their relaxation energy were off by a median factor of 10, and by up to 10⁵. The other 14 were off by a median factor of about 6,000, and by up to 10¹⁰ or more, nearly all too low, as were all 7 at attractive centres.", "barriers": "Missed. The cross-sections' own had a value for only 11, which missed by 0.02 eV on average, or as much as their size. Of the 16 classical barriers on the curves, 8 were under 0.1 eV, and the rest were 0.12 to 2.3 eV. So a high barrier or a small cross-section here doesn't show that the real capture is slow."}, "known_error": "A random sample, of 69 levels of 25 defects, was repeated in HSE06 in a cell about twice as large, at one k-point. In gaps over 2 eV the levels moved by 0.3% of the gap on average, the relaxation energies by 1.5% of their mean and the barriers by 5% of theirs. In narrower gaps those were 1.3%, 7% and 27%, the last mostly in a few cases. Cross-sections typically moved under twofold, but at worst by over 10⁵ (in Ge). By the later, fuller set of those repeats, about one in nine distances between the minima, and one in seven Huang–Rhys factors, moved by 10% or more. Searching 26 crossings in all coordinates changed their barriers by about 20% of their mean, and lowered 5 by over 0.1 eV. In a small cell, VASP's HSE06 repeated 172 sums of the two relaxation energies to 0.3% of their mean in the wider gaps, and to 0.5% in the narrower. In one more it ended in another electronic state, and was 55% higher. A barrier that rests on an extended curve is rough. Searching 61 defects again, with three times the random moves, found a lower state at 7 of their 183 stable charges (4%).", "definitions": "Q is the mass-weighted distance along the straight line from the higher charge's minimum (x = 0) to the lower's (x = 1). A charge's relaxation energy is its energy at the other's structure above its own minimum. Its phonon energy is from the cell's curvature along Q about that minimum, and its Huang–Rhys factor counts the phonons in its relaxation. A barrier on the curves is the least classical energy at which the two states meet, with the carrier at its band's edge. Tunnelling or a crossing off the line can make a real activation energy far lower, and a repulsive centre's field adds to it. Marcus's is (released − λ)²/4λ, for the mean relaxation energy λ, where the two are within twofold. A capture is inverted if it releases more than the final charge's relaxation energy. Light's energies are vertical ones, between the level and that band's edge. They're given where they lie in the gap and both charges keep the carrier on the defect, and don't show that it glows. A width is at half height, for a Gaussian. It takes one vibration along the line for all those in the cell, and so is narrower than they would give wherever soft and stiff ones both take part. A cross-section is for direct capture by many phonons alone, into one final structure, and is the coefficient over √(3kT/m), with the density-of-states mass. It leaves out capture through excited or hydrogen-like states, other vibrations, Auger capture and light, so a real one can be far larger. The carrier is taken to be in its band, though many oxides trap holes by themselves. A host's atom between the sites, with an empty site beside it, has sometimes just swung aside by about 1 Å, with its bonds whole. A small v is a vacancy.", "notes_with_values_in_HSE06_unless_they_name_another_method": ["Some of these results are doubtful; see the notes after them."], "band_gap_eV": {"HSE06": 5.77, "DD-r²SCAN": 6.95, "HISS": 6.62, "r²SCAN": 4.99}, "level_above_valence_band_eV": {"HSE06": 3.42, "DD-r²SCAN": 4.17, "HISS": 4.12, "r²SCAN": 2.88}, "distance_between_the_minima_u½Å": {"HSE06": 2.38, "DD-r²SCAN": 2.37, "HISS": 2.41, "r²SCAN": 2.34}, "longest_move_of_an_atom_Å": {"HSE06": 0.33, "DD-r²SCAN": 0.32, "HISS": 0.32, "r²SCAN": 0.32}, "part_of_each_relaxation_energy_from_ions_beyond_the_cell_eV": 0.21, "states": [{"charge": 0, "net_spin_μB": 1, "structure_in_HSE06": "One Si lies between the sites, with 3 N at 1.74 to 1.77 Å. One Hf lies 0.33 Å from a 4-fold site of Si, with 1 O at 1.91 Å and 4 N at 2.00 to 2.65 Å. One O lies 0.42 Å from a 3-fold site of N, with 1 Si at 1.60 Å and 1 Hf at 1.91 Å. A 4-fold site of Si is empty, 1.13 Å from the Si, 2.68 Å from the Hf and 1.74 Å from the O.", "relaxation_energy_eV": {"HSE06": 1.24, "DD-r²SCAN": 1.28, "HISS": 1.33, "r²SCAN": 1.19}, "phonon_energy_meV": {"HSE06": 39, "DD-r²SCAN": 40, "HISS": 40, "r²SCAN": 38}, "Huang_Rhys_factor": {"HSE06": 28.0, "DD-r²SCAN": 29.0, "HISS": 30.0, "r²SCAN": 27.0}}, {"charge": -1, "net_spin_μB": 0, "structure_in_HSE06": "One Si lies between the sites, with 3 N at 1.86 to 1.90 Å. One Hf lies 0.44 Å from a 4-fold site of Si, with 1 O at 1.90 Å and 4 N at 2.01 to 2.49 Å. One O lies 0.45 Å from a 3-fold site of N, with 1 Si at 1.59 Å and 1 Hf at 1.90 Å. A 4-fold site of Si is empty, 1.46 Å from the Si, 2.58 Å from the Hf and 1.76 Å from the O.", "relaxation_energy_eV": {"HSE06": 1.27, "DD-r²SCAN": 1.31, "HISS": 1.35, "r²SCAN": 1.19}, "phonon_energy_meV": {"HSE06": 40, "DD-r²SCAN": 41, "HISS": 41, "r²SCAN": 40}, "Huang_Rhys_factor": {"HSE06": 28.0, "DD-r²SCAN": 28.0, "HISS": 29.0, "r²SCAN": 26.0}}], "electron_capture": {"reaction": "Hf_Si–O_N(0) + e⁻ → Hf_Si–O_N(-1)", "centre": "neutral", "energy_released_eV": {"HSE06": 2.34, "DD-r²SCAN": 2.78, "HISS": 2.51, "r²SCAN": 2.11}, "Marcus's_barrier_eV": {"HSE06": 0.24, "DD-r²SCAN": 0.43, "HISS": 0.26, "r²SCAN": 0.18}, "emitted_light_eV": {"HSE06": 1.08, "DD-r²SCAN": 1.47, "HISS": 1.16, "r²SCAN": 0.92}, "its_width_at_0_K_eV": {"HSE06": 0.6, "DD-r²SCAN": 0.61, "HISS": 0.62, "r²SCAN": 0.58}, "absorbed_light_that_frees_the_carrier_eV": {"HSE06": 3.58, "DD-r²SCAN": 4.07, "HISS": 3.83, "r²SCAN": 3.3}, "doubts_on_the_cross_section": "With the coupling at Hf_Si–O_N(0) instead, HSE06 gives 9.9e-20 cm².", "direct_multiphonon_cross_section_at_300_K_cm²": {"HSE06": 1.3e-18, "DD-r²SCAN": 2.4e-20, "HISS": 8.2e-19, "r²SCAN": 4e-18}, "its_range_among_the_hybrids_in_decades": 1.7, "in_HSE06": {"coupling_eV_per_u½Å": 0.0055, "coupling_taken_at": "Hf_Si–O_N(-1)", "Sommerfeld_factor_at_300_K": 1.0, "coefficient_at_300_K_cm³_per_s": 1.7e-11, "cross_section_cm²": {"150 K": 7.5e-19, "450 K": 2.5e-18}, "its_activation_energy_near_300_K_eV": 0.04}}, "hole_capture": {"reaction": "Hf_Si–O_N(-1) + h⁺ → Hf_Si–O_N(0)", "centre": "attractive", "energy_released_eV": {"HSE06": 3.42, "DD-r²SCAN": 4.17, "HISS": 4.12, "r²SCAN": 2.88}, "barrier_rests_on_an_extended_curve_in": "DD-r²SCAN", "Marcus's_barrier_eV": {"HSE06": 0.94, "DD-r²SCAN": 1.59, "HISS": 1.44, "r²SCAN": 0.6}, "emitted_light_eV": {"HSE06": 2.18, "DD-r²SCAN": 2.89, "HISS": 2.79, "r²SCAN": 1.69}, "its_width_at_0_K_eV": {"HSE06": 0.6, "DD-r²SCAN": 0.61, "HISS": 0.62, "r²SCAN": 0.59}, "absorbed_light_that_frees_the_carrier_eV": {"HSE06": 4.69, "DD-r²SCAN": 5.48, "HISS": 5.47, "r²SCAN": 4.07}, "doubts_on_the_cross_section": "An attractive centre often captures much faster through its hydrogen-like states.", "direct_multiphonon_cross_section_at_300_K_cm²": {"HSE06": 8.9e-22, "DD-r²SCAN": "under 1e-24", "HISS": "under 1e-24", "r²SCAN": 6.4e-19}, "in_HSE06": {"coupling_eV_per_u½Å": 0.028, "coupling_taken_at": "Hf_Si–O_N(0)", "Sommerfeld_factor_at_300_K": 21.0, "coefficient_at_300_K_cm³_per_s": 1e-14, "cross_section_cm²": {"150 K": 2.8e-22, "450 K": 5e-21}, "its_activation_energy_near_300_K_eV": 0.08}}, "agreement_between_methods": {"the_level_lies": {"in the gap's upper half": "HSE06, DD-r²SCAN, HISS and r²SCAN"}, "the_lower_barrier_on_the_curves_is": {"the electron's": "HSE06, DD-r²SCAN, HISS and r²SCAN"}, "the_electron's_capture_is": {"inverted": "HSE06, DD-r²SCAN, HISS and r²SCAN"}, "the_hole's_capture_is": {"inverted": "HSE06, DD-r²SCAN, HISS and r²SCAN"}, "range_of_λ_among_the_hybrids_as_percent_of_its_mean": 7}, "atoms_in_HSE06": {"orbital_that_takes_the_carrier": "By Löwdin's projections at x = 0.5 and one k-point, which can make like atoms differ, it has 64% on Si1 (mostly p), 6% on N3 (mostly p), 5% on N2 (mostly p) and 5% on N1 (mostly p), and 1% on the half of the atoms that is furthest from the defect.", "bonds_and_near_distances_that_change_most_Å_from_0_to_-1": ["N3–Hf1 2.646 → 2.486", "Si1–N3 1.772 → 1.898", "Si1–N2 1.743 → 1.863", "Si1–N1 1.743 → 1.863", "N6–Hf1 2.063 → 2.128", "N1–Si3 1.733 → 1.708"], "columns": "atom | place at x = 0, in Å from the defect's middle | move to x = 1, in Å | moments at x = 0 and 1, in μB | Bader charges likewise", "nearest_atoms": ["Si1 | 1.38 -1.22 0.00 | 0.31 -0.09 0.00 | 0.53 0.00 | 2.39 1.68", "Hf1 | -0.57 1.84 0.00 | 0.07 -0.07 0.00 | 0.01 0.00 | 2.54 2.55", "O1 | -1.20 0.03 0.00 | -0.04 -0.02 0.00 | 0.00 0.00 | -1.52 -1.51", "Si2 | -2.73 -0.44 -0.01 | -0.03 0.00 0.00 | 0.00 0.00 | 3.23 3.23", "N1 | 0.56 -1.67 -1.47 | 0.02 0.00 0.02 | 0.06 0.00 | -2.38 -2.37", "N2 | 0.56 -1.67 1.47 | 0.02 0.00 -0.02 | 0.06 0.00 | -2.38 -2.37", "N3 | 1.72 0.52 0.00 | -0.04 0.07 0.00 | 0.08 0.00 | -2.38 -2.37", "N4 | 0.17 2.64 1.67 | -0.01 0.01 0.01 | 0.00 0.00 | -2.21 -2.22", "N5 | 0.17 2.64 -1.67 | -0.01 0.01 0.00 | 0.00 0.00 | -2.21 -2.22", "N6 | -2.40 2.81 0.00 | 0.02 -0.02 0.00 | 0.00 0.00 | -2.23 -2.25", "N7 | 1.41 -3.82 0.01 | -0.04 -0.07 0.00 | 0.04 0.00 | -2.38 -2.39", "Si3 | 0.58 -3.40 -1.48 | -0.01 0.03 0.01 | 0.02 0.00 | 3.19 3.19"]}, "curves_in_HSE06": {"columns": "x | Q in u½Å | the cell's energy in eV above its own minimum, of Hf_Si–O_N(0) | of Hf_Si–O_N(-1). Brackets mark a point that the curve leaves out, as one charge's electrons are changing their state there or before it, and a dash one that wasn't obtained.", "points": ["-1.91 | -4.55 | 2.093 | (4.846)", "-0.79 | -1.88 | 0.574 | 2.885", "-0.37 | -0.88 | 0.132 | 1.872", "0.00 | 0.00 | 0.000 | 1.061", "0.25 | 0.60 | 0.064 | 0.611", "0.50 | 1.19 | 0.259 | 0.275", "0.75 | 1.79 | 0.584 | 0.069", "1.00 | 2.38 | 1.032 | 0.000", "1.36 | 3.23 | 1.860 | 0.137", "1.75 | 4.16 | 2.979 | 0.588", "2.17 | 5.16 | 4.342 | 1.379", "2.64 | 6.27 | (5.763) | 2.569"]}, "host_crystal": {"primitive_cell_Å": ["0.0000 0.0000 -2.9061", "3.8027 -6.5865 0.0000", "-7.6055 0.0000 0.0000"], "supercell_matrix": [[0, 2, 1], [0, 1, -1], [-4, -1, 0]], "nearest_image_Å": 13.2, "means_over_directions_in_r²SCAN": {"optical_permittivity": 4.02, "static_permittivity": 7.75, "mean_longitudinal_optical_phonon_meV": 130}, "masses_of_one_band_and_valley_in_HSE06": {"electron": {"density_of_states": 0.71, "harmonic_mean": 0.47}, "hole": {"density_of_states": 1.0, "harmonic_mean": 0.96}}}, "notes_on_the_results": {"notes_with_values_in_HSE06_unless_they_name_another_method": ["This Hf_Si–O_N(0) lies 0.15 eV above the lowest that was found at that charge, and so is metastable. The level between the two charges' lowest states is at 3.57 eV from the valence band's edge.", "Hf_Si–O_N(0) is never the lowest charge (a negative U), by at least 0.22 eV: +1 and -1 are equal at 3.79 eV from the valence band's edge."]}, "run_times": ["HSE06 relaxation and search for lower electronic states in our DFT code, 4 runs (168 atoms): 18 to 35 s each on one H100.", "HSE06 in our DFT code: both charges' relaxations, the points of both curves, and the searches for lower electronic states (168 atoms): 172 s on one H100.", "HSE06 relaxation of the perfect supercell, and band edges in the primitive cell, in our DFT code (168 atoms): 12 s on one H200.", "HSE06 electron–phonon couplings with the band edges in our DFT code (168 atoms): 115 s on one H100.", "DD-r²SCAN in our DFT code: both charges' relaxations, the points of both curves, and the searches for lower electronic states (168 atoms): 242 s on one H100.", "DD-r²SCAN relaxation of the perfect supercell, and band edges in the primitive cell, in our DFT code (168 atoms): 16 s on one H200.", "HISS in our DFT code: both charges' relaxations, the points of both curves, and the searches for lower electronic states (168 atoms): 227 s on one H100.", "HISS relaxation of the perfect supercell, and band edges in the primitive cell, in our DFT code (168 atoms): 27 s on one H200.", "r²SCAN in our DFT code: both charges' relaxations, the points of both curves, and the searches for lower electronic states (168 atoms): 664 s on 32 vCPUs (AMD EPYC 9755).", "r²SCAN relaxation of the perfect supercell, and band edges in the primitive cell, in our DFT code (168 atoms): 9 s on 32 vCPUs (AMD EPYC)."]}